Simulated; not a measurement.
{"formula": "NaFeTc2O8", "space_group": "C2/m", "property": "relaxed structure and formation energy", "method": {"name": "r²SCAN+U (U = 2.5 eV on Fe)", "program": "dft", "known_error": "On oxides and halides with a U in our tests, it missed measured formation enthalpies by 0.03 eV per atom and volumes by 1% on average. Its competing phases and elements may have used any of our builds. Put on one zero, their energies agreed within 0.13 meV per atom in nine of ten, but about one magnetic run in fifty ended in another state."}, "notes": ["A learned potential took the relaxation's first steps, and DFT finished it. No distortion of lower symmetry was looked for, except any that an order of spins or orbitals brings, so the crystal may be unstable against one.", "The hull is built from a list of measured and predicted phases of these elements, in the same method. Most of those were relaxed by a learned potential and then loosely by DFT, which in a few left the potential's cell as it was.", "The energies of the metals with a U, and of O₂, F₂ and Cl₂, each have a shift that is fitted to measured formation enthalpies.", "The density takes Tc's mass number as 98.", "The states at the Fermi level are averaged over about 0.1 eV.", "A label such as O1 counts that element's sites, in the structure's order.", "The formation energy is relative to bcc Na, Fe's fitted energy, hcp Tc and O₂'s fitted energy.", "Our list of phases has no other structure of this formula, so none was compared.", "Technetium has no stable isotope, so this crystal is radioactive.", "r²SCAN+U can choose the wrong magnetic order, or give one to a crystal that really has none.", "With a U, an order of the d orbitals can distort a crystal far more than it really does."], "caution": "Some of these results are doubtful; see the notes after them.", "values": {"formation_energy_eV_per_atom": -1.676, "energy_above_hull_meV_per_atom": 108, "band_gap_eV": 0.0, "states_at_fermi_level_per_eV_per_atom": 0.29, "unenhanced_sommerfeld_coefficient_mJ_per_K2_per_mol_of_atoms": 0.69, "density_g_per_cm3": 3.77, "volume_Å3_per_atom": 14.8, "magnetic_order": "ferromagnetic", "kind_of_order_is_decided_in_this_method": true, "net_moment_μB_per_formula_unit": 3.0, "dimensions_of_bonding": 3, "is_polar": false, "nearest_neighbours_Å": {"Tc–O": 1.71, "Fe–O": 2.04, "Na–O": 2.42}, "neighbours": {"Na": "6 O (2 at 2.42 and 4 at 2.56 Å)", "Fe": "6 O (4 at 2.04 and 2 at 2.09 Å) [FeO₆ octahedron]", "Tc": "4 O (1 at 1.71 and 3 at 1.75 Å) [TcO₄ tetrahedron]", "O1": "1 Tc at 1.75 Å, 1 Fe at 2.09 Å (Tc–O–Fe 155°) and 1 Na at 2.42 Å", "O2": "1 Tc at 1.71 Å", "O3": "1 Tc at 1.75 Å, 1 Fe at 2.04 Å (Tc–O–Fe 164°) and 1 Na at 2.56 Å"}, "shortest_distances_of_other_pairs_Å": {"Na–Fe": 3.14, "Na–Tc": 3.56, "Fe–Tc": 3.74}, "lowest_mixture_of_other_formulas": [{"formula": "NaTcO4", "space_group": "I4_1/a", "share_of_atoms": 0.5, "formation_energy_eV_per_atom": -1.875, "structure_is_by_analogy": true}, {"formula": "FeTc2O8", "space_group": "C2/m", "share_of_atoms": 0.183, "formation_energy_eV_per_atom": -1.624, "structure_is_by_analogy": true}, {"formula": "Fe2O3", "space_group": "R-3c", "share_of_atoms": 0.167, "formation_energy_eV_per_atom": -1.703, "structure_is_from": "the Materials Project"}, {"formula": "TcO2", "space_group": "P2_1/c", "share_of_atoms": 0.15, "formation_energy_eV_per_atom": -1.766, "structure_is_from": "the Materials Project"}], "energy_above_that_mixture_meV_per_atom": 108}, "structure": {"cell": {"a": 9.888, "b": 5.713, "c": 6.287, "beta": 90.2}, "sites": [["Na", "2a", 0, 0, 0], ["Fe", "2c", 0, 0, 0.5], ["Tc", "4i", 0.333, 0, 0.7851], ["O", "4i", 0.1621, 0, 0.7133], ["O", "4i", 0.3435, 0, 0.0566], ["O", "8j", 0.0874, 0.2477, 0.3101]], "relaxed_in": "r²SCAN+U (U = 2.5 eV on Fe)", "before_relaxation": {"source": "a calculated one from the Alexandria database", "space_group": "P-3m1", "cell": {"a": 5.814, "c": 6.476}, "sites": [["Na", "1a", 0, 0, 0], ["Fe", "1b", 0, 0, 0.5], ["Tc", "2d", "1/3", "2/3", 0.2187], ["O", "2d", "1/3", "2/3", 0.9506], ["O", "6i", 0.1659, 0.8341, 0.3037]]}}, "notes_on_the_results": {"notes": ["The crystal's relaxation began in space group P-3m1 with 12 atoms in the primitive cell, and didn't keep that symmetry.", "Through its 6 O, Na shares faces with 2 Fe, and corners with 6 Tc. Through its 6 O, Fe shares faces with 2 Na, and corners with 6 Tc. Through its 4 O, Tc shares corners with 3 Na and 3 Fe.", "The starting structure's symmetry leaves electrons in a partly filled degenerate level, so strains that split it were tried too, and led to this state.", "Occupations of the d shells' natural orbitals, out of 1 for each spin, with U = 2.5 eV on Fe: Fe, majority 0.99 × 3, 0.97 × 2 and minority 0.87, 0.12 × 2, 0.07, 0.06.", "The electrons with a U may settle in several states, and this is the lowest that a search found in this cell. The orbitals with a U have less symmetry than the starting structure, and the atoms were free to follow.", "Its Fermi level lies about 0.4 eV above a gap of about 0.5 eV, with 1 electron between them for every 12 atoms.", "The crystal comes out as a metal with its U, which suits insulators: a U favours moments, and an order of charges or orbitals that would open a gap can be missed."]}, "run_times": {"relaxation_and_ground_state": ["The learned potential PET-OMat, first guess at the structure, which DFT may not use (12 atoms): 13 s on 4 vCPUs (AMD EPYC).", "r²SCAN+U single point, 18 runs (12 atoms): from 13 s (36 k-points, spin-polarised, light settings) to 37 s (5×5×5 k-mesh, spin-polarised, light settings) on 4 vCPUs (Intel Xeon), summing to 7.8 min.", "r²SCAN+U single point, 18 runs (spin-polarised): from 11 s (24 atoms, 108 k-points, light settings) to 90 s (24 atoms, 240 k-points) on 16 vCPUs (Intel Xeon), summing to 7.5 min.", "r²SCAN+U search for the lowest filling of the orbitals, 3 runs (12 atoms, 18 k-points, spin-polarised, light settings): 27 s to 3.3 min each on 4 vCPUs (Intel Xeon), summing to 5.8 min.", "r²SCAN+U relaxation, 4 runs (12 atoms, spin-polarised): from 27 s (288 k-points, 7 steps) to 1.9 min (240 k-points, 16 steps) on 16 vCPUs (Intel Xeon), summing to 4.5 min.", "r²SCAN+U single point with band energies, 2 runs (12 atoms, 480 k-points, spin-polarised): 25 s (bands at 34 k-points) and 47 s (bands at 320 k-points) on 16 vCPUs (Intel Xeon).", "Together these used 4.5 vCPU-hours."]}}